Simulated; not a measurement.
{"material": "amorphous Si₃N₄", "defect": "Na in place of Si", "method": "These results are calculated by density functional theory, in the hybrid HSE06 unless a key names another functional. The film is modelled by 6 periodic cells, with no surface, which were chosen from 32 for a low energy, a wide gap and few dangling bonds. First learned NEP potentials quenched them from the melt at about 20 K/ps and a chosen density, with springs against gas molecules, and the learned PET-MAD-S 1.6 annealed those. r²SCAN then aged each by keeping whichever of over 100 local disturbances lowered it, and r²SCAN+rVV10 relaxed it to zero stress. Plain r²SCAN then relaxed its atoms once more. Each site is a random Si atom of a cell. The film only relaxes about the defect, and isn't melted or annealed with it, so an impurity that was there during growth may be bonded otherwise. Our plane-wave PAW DFT code relaxed each charge at fixed volume and spin, first in r²SCAN (500 eV) from distorted starts and from the neighbouring charges' structures, and then in HSE06 (450 eV) from the best of those, at Γ. Spin–orbit coupling and zero-point motion are left out. Charged cells have Kumagai and Oba's correction, and vertical levels that of Gake et al., both in our own code, with the film's dielectric constants from perturbation theory in r²SCAN, at Γ in one to three of its cells.", "known_error": "In our tests, mostly on vacancies, H and main-group guests in oxides and nitrides, a site's thermodynamic level in HSE06 moved by 0.05 eV in VASP at the same structures (root mean square), by 0.2 in a cell four times as large, and by 0.2 with 60% more starts, which moved a mean of six sites by 0.1. Most hardly moved, and a few by 1 eV or more. Those starts moved HSE06's vertical levels by 0.4 eV, and formation energies in both HSE06 and r²SCAN by 0.2, apart from two sites in Si₃N₄. Where we compared them, HSE06's gaps of such cells lay from about 1.5 eV under measured ones (SiO₂ and AlN) to about 1 over (Nb₂O₅), so whether a level near an edge is in a real film's gap isn't settled.", "check_against_measurements": "We found no measured level of an identified defect in an amorphous nitride. In HSE06, eleven vertical levels in amorphous oxides were 0.9 eV from measured absorption, photoemission and detrapping energies (root mean square), which misses our bar of 0.6, though an absorption also has the attraction that these leave out. The error in a change was 1.2 eV, against 2.1 for predicting none. HSE06's thermodynamic levels in two silicate glasses failed against redox potentials in melts: under 80% of pairs were in order, and changes were worse than predicting none. A melt compensates each charge and these cells don't, and the errors follow the defect's charge, by about 1 eV for each unit.", "definitions": "A level is the Fermi level at which two relaxed charges are equal in energy, whatever barrier lies between them. A vertical level keeps the atoms of its first charge, and has no attraction between electron and hole. Each method's edges are its own highest filled and lowest empty levels of the same cell with nothing added. They can be tail states, and they and the film's own traps can lie on the miscoordinated atoms that a fast quench leaves. U is the level at which a charge gains an electron less that at which it loses one. It is given only at sites where every carrier is on or beside the defect, and the spin on the Na changes in both steps with no bond between anions made or broken, so its mean needn't be the difference of the mean levels. A carrier counts as spread if under about half of it lies in a sphere of 15 atoms' volume. So small a cell can't hold a shallow, hydrogen-like state. A state with no unpaired electron is spin-restricted. Each method has its own state of each charge, which is the lowest that it found, except that one with a spread carrier has to be 0.7 eV lower to count, and one with a carrier trapped elsewhere 0.5 eV. Charges that weren't tried can be lower, as the film itself can trap further carriers. A bond is any contact within 0.45 Å of the covalent radii's sum that no third atom bridges at over 80°. Formation energies have the Fermi level at the method's own valence edge, and exchange atoms with bcc Na and Si. They leave out what the glass itself gained, where undoing the defect shows a gain. If the Na held all the change, its formal valence would be the charge plus 4. An atom's spin or share is that in its Voronoi cell.", "charges_tried": ["−1", "−2", "−3"], "site": "2 of 6", "place_angstrom": [3.69, 1.57, 9.02], "bonds_of_the_Si_that_was_there_in_r2scan": "N at 1.70, N at 1.73, N at 1.73, N at 1.74 Å", "the_host_cells_atoms_by_number_of_bonds_in_r2scan": {"N": {"2": 1, "3": 60, "4": 3}, "Si": {"4": 46, "5": 2}}, "structure_before_relaxing_made_from_the_r2scan_host": {"lattice_angstrom": [[10.619, -0.158, -0.106], [-0.158, 10.69, -0.141], [-0.106, -0.141, 10.479]], "positions_angstrom": {"N1": [0.55, 4.46, 7.62], "N2": [4.6, 6.64, 1.6], "N3": [0.06, 0.04, 9.48], "N4": [8.17, 7.61, 5.54], "N5": [5.01, 1.41, 7.91], "N6": [9.99, 6.92, 7.73], "N7": [3.79, 0.19, 2.84], "N8": [1.54, 6.43, 2.78], "N9": [5.34, 2.45, 2.53], "N10": [9.63, 4.79, 9.61], "N11": [8.57, 9.39, 0.23], "N12": [2.85, 2.61, 3.83], "N13": [8.96, 4.4, 1.33], "N14": [6.06, 8.9, 1.23], "N15": [9.39, 5.34, 3.94], "N16": [0.97, 1.73, 7.36], "N17": [8.9, 1.53, 7.37], "N18": [7.3, 2.91, 9.3], "N19": [1.65, 4.62, 5.12], "N20": [2.07, 8.1, 8.61], "N21": [0.48, 9.07, 1.73], "N22": [0.34, 3.34, 2.8], "N23": [2.88, 5.61, 7.9], "N24": [4.03, 3.67, 6.18], "N25": [1.42, 6.94, 6.08], "N26": [4.28, 9.87, 5.14], "N27": [3.47, 9.45, 0.34], "N28": [5.15, 1.53, 4.97], "N29": [1.36, 10.52, 4.1], "N30": [-0.05, 8.21, 4.43], "N31": [8.09, 2.64, 3.16], "N32": [10.11, 2.69, 4.92], "N33": [9.4, 1.93, 0.3], "N34": [3.03, 3.09, 8.62], "N35": [6.72, 2.96, 6.47], "N36": [8.3, 8.12, 2.8], "N37": [1.63, 1.11, 1.49], "N38": [6.93, 7.29, 7.66], "N39": [3.98, 5.3, 3.74], "N40": [2.85, 8.22, 4.15], "N41": [4.43, 7.19, 9.51], "N42": [4.89, 9.41, 8.45], "N43": [5.58, 4.73, 8.1], "N44": [5.77, 7.71, 4.06], "N45": [2.2, 6.57, 0.4], "N46": [4.1, 1.62, 0.25], "N47": [9.72, 0.06, 5.54], "N48": [6.36, 5.55, 5.37], "N49": [7.35, 0.08, 9.34], "N50": [6.81, -0.2, 6.52], "N51": [6.74, 5.3, 2.7], "N52": [0.83, 9.57, 6.78], "N53": [9.88, 0.44, 2.74], "N54": [7.0, 0.95, 1.13], "N55": [2.98, 3.95, 1.55], "N56": [4.83, 7.48, 6.45], "N57": [7.17, 5.92, -0.07], "N58": [9.87, 6.99, 0.83], "N59": [8.34, 4.55, 7.32], "N60": [5.41, 4.22, 0.36], "N61": [8.78, 9.35, 7.65], "N62": [2.68, 0.18, 8.81], "N63": [6.59, 10.54, 3.47], "N64": [0.72, 2.88, 10.04], "Si65": [0.19, 9.79, 5.16], "Si66": [4.62, 8.1, 0.63], "Si67": [0.58, 10.62, 2.52], "Si68": [3.36, 0.32, 1.18], "Si69": [1.91, 2.86, 2.38], "Si70": [5.16, 2.37, 6.41], "Si71": [6.01, 0.01, 8.06], "Si72": [3.22, 4.07, 4.69], "Si73": [8.54, 7.73, 7.23], "Si74": [5.89, 0.03, 5.09], "Si75": [6.84, 1.52, 2.72], "Si76": [4.31, 8.19, 5.04], "Si77": [7.69, 1.59, 10.31], "Si78": [8.51, -0.06, 6.72], "Si79": [5.98, 5.63, 1.19], "Si80": [5.6, 5.83, 3.87], "Si81": [3.21, 9.35, 9.07], "Si82": [0.13, 4.29, 4.31], "Si83": [1.45, 7.29, 4.33], "Si84": [6.7, 8.83, 2.92], "Si85": [9.71, 1.98, 3.33], "Si86": [8.93, 9.93, 9.21], "Si87": [9.95, 3.58, 0.15], "Si88": [8.23, 4.39, 2.87], "Si89": [1.65, 5.39, 6.66], "Si90": [4.47, 3.08, 1.15], "Si91": [3.94, 4.32, 7.79], "Si92": [1.3, 3.11, 8.44], "Si93": [10.22, 1.64, 6.21], "Si94": [6.99, 10.07, 0.37], "Si95": [4.25, 1.71, 3.57], "Si96": [9.39, 8.5, 1.46], "Si97": [3.05, 5.73, 2.02], "Si98": [9.09, 7.19, 4.14], "Si99": [6.51, 7.19, 5.89], "Si100": [0.37, 1.46, 0.15], "Si101": [1.14, 0.17, 8.07], "Si102": [8.85, 5.76, 0.32], "Si103": [7.93, 2.86, 7.65], "Si104": [2.77, 6.66, 9.3], "Si105": [0.94, 7.31, 1.36], "Si106": [5.31, 7.75, 8.09], "Si107": [6.71, 4.64, 6.7], "Si108": [2.96, 9.94, 4.0], "Si109": [6.38, 4.36, 9.57], "Si110": [0.9, 7.96, 7.35], "Si111": [9.78, 5.19, 8.0], "Na112": [3.69, 1.57, 9.02]}}, "gap_in_hse06_ev": 4.48, "gap_in_r2scan_ev": 3.59, "levels": [{"charges": "−1/−2", "above_valence_edge_in_hse06_ev": 2.18, "below_conduction_edge_in_hse06_ev": 2.3, "above_valence_edge_in_r2scan_ev": 1.37, "notes_on_hse06": ["Here the spin changes on the atoms beside the Na, and hardly on the Na itself."]}, {"charges": "−2/−3", "above_valence_edge_in_hse06_ev": 2.16, "below_conduction_edge_in_hse06_ev": 2.31, "above_valence_edge_in_r2scan_ev": 1.64, "notes_on_hse06": ["Here the spin changes on the atoms beside the Na, and hardly on the Na itself."]}, {"charges": "−1/−3", "above_valence_edge_in_hse06_ev": 2.17, "below_conduction_edge_in_hse06_ev": 2.3, "above_valence_edge_in_r2scan_ev": 1.5}], "vertical_levels": [{"from_charge": "−2", "to_charge": "−3", "above_valence_edge_in_hse06_ev": 3.5, "below_conduction_edge_in_hse06_ev": 0.98}, {"from_charge": "−3", "to_charge": "−2", "above_valence_edge_in_hse06_ev": 1.24, "below_conduction_edge_in_hse06_ev": 3.24}], "states_in_hse06": [{"charge": "−1", "unpaired_electrons": 0, "carriers": "on or beside the defect", "lowest_of_the_charges_tried_at_fermi_levels": "below 2.17 eV", "formation_energy_in_r2scan_ev": 8.82, "correction_included_in_hse06_ev": 0.28, "bonds_of_the_added_Na": "N at 2.10, N at 2.11, N at 2.12, N at 2.21 Å", "new_bonds_between_anions": ["N23–N34 at 1.53 Å"], "other_minima": [{"uncorrected_energy_over_this_in_hse06_ev": 0.61, "unpaired_electrons": 2, "carriers": "some away from the defect"}], "unpaired_electrons_tried_in_either_method": [0, 2], "starts": {"HSE06": 3, "r²SCAN": 17}, "largest_force_ev_per_angstrom": 0.025, "relaxed_positions_of_atoms_that_moved_over_0.15_angstrom": {"N1": [0.4, 4.46, 7.52], "N5": [5.15, 1.46, 7.74], "N9": [5.42, 2.54, 2.63], "N23": [2.72, 5.39, 8.01], "N34": [2.77, 3.95, 8.54], "N35": [6.79, 3.02, 6.34], "N46": [4.07, 1.63, 0.57], "N62": [2.55, 0.1, 8.92], "Si91": [4.11, 4.41, 7.58], "Si92": [1.16, 3.18, 8.39], "Na112": [3.57, 1.96, 9.05]}}, {"charge": "−2", "unpaired_electrons": 1, "carriers": "on or beside the defect", "formation_energy_in_r2scan_ev": 10.19, "correction_included_in_hse06_ev": 0.97, "bonds_of_the_added_Na": "N at 2.05, N at 2.05, N at 2.08, N at 2.09 Å", "atoms_with_most_spin": [{"atom": "N34", "spin": 0.56, "from_the_added_atom_angstrom": 2.1, "bonds": "Si at 1.67, Si at 1.70, Na at 2.08 Å"}, {"atom": "N23", "spin": 0.34, "from_the_added_atom_angstrom": 4.2, "bonds": "Si at 1.71, Si at 1.77, Si at 1.79 Å"}], "other_minima": [{"uncorrected_energy_over_this_in_hse06_ev": 0.17, "unpaired_electrons": 1}, {"uncorrected_energy_over_this_in_hse06_ev": 0.71, "unpaired_electrons": 1}], "unpaired_electrons_tried_in_either_method": [1], "starts": {"HSE06": 3, "r²SCAN": 10}, "largest_force_ev_per_angstrom": 0.041, "relaxed_positions_of_atoms_that_moved_over_0.15_angstrom": {"N5": [5.26, 1.42, 7.68], "N9": [5.42, 2.55, 2.62], "N34": [2.91, 3.56, 8.6], "N35": [6.8, 3.06, 6.32], "N46": [4.04, 1.63, 0.64], "N50": [6.85, -0.38, 6.46], "N62": [2.55, 0.09, 8.91], "Si91": [4.01, 4.38, 7.65], "Na112": [3.81, 1.74, 9.09]}}, {"charge": "−3", "unpaired_electrons": 0, "lowest_of_the_charges_tried_at_fermi_levels": "above 2.17 eV", "formation_energy_in_r2scan_ev": 11.83, "correction_included_in_hse06_ev": 2.05, "bonds_of_the_added_Na": "N at 2.04, N at 2.05, N at 2.06, N at 2.08 Å", "unpaired_electrons_tried_in_either_method": [0], "starts": {"HSE06": 2, "r²SCAN": 8}, "largest_force_ev_per_angstrom": 0.016, "relaxed_positions_of_atoms_that_moved_over_0.15_angstrom": {"N5": [5.31, 1.4, 7.65], "N9": [5.42, 2.55, 2.62], "N23": [2.98, 5.77, 7.71], "N34": [2.97, 3.42, 8.67], "N35": [6.79, 3.08, 6.32], "N46": [4.03, 1.62, 0.66], "N50": [6.86, -0.42, 6.45], "N62": [2.54, 0.07, 8.92], "Na112": [3.9, 1.64, 9.1]}}]}